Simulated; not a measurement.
{"formula": "Ba8SrAu5", "space_group": "C2/m", "property": "electric field gradients and quadrupole couplings", "method": {"name": "r²SCAN", "program": "dft", "known_error": "These runs use the DFT code's usual PAW data, as the ground state did."}, "notes": ["The gradients are for atoms at rest. Vzz is the tensor's principal value of largest size. A coupling is the size of eQVzz/h, for the isotope's tabulated quadrupole moment Q (Stone, IAEA, INDC(NDS)-0833, 2021). A site's number counts its element's sites in the structure's order.", "Spin–orbit coupling is left out, which can move the gradients at and beside Au. In our tests it moved some heavy elements' by next to nothing, and Bi's in Bi₂Se₃ by over half.", "The gradients are those of the magnetic state, whose order, uneven filling of the orbitals or slight distortion can give a site a gradient or an asymmetry that the structure's symmetry forbids. Where it makes a site's atoms differ, the largest is given. An NQR line leaves out the hyperfine field of that order, which would split it."], "caution": "Some of these results are doubtful; see the notes after them.", "structure": {"cell": {"a": 24.367, "b": 4.724, "c": 11.792, "beta": 103.62}, "sites": [["Ba", "4i", 0.0737, 0, 0.6595], ["Ba", "4i", 0.2611, 0, 0.3392], ["Ba", "4i", 0.3294, 0, 0.0079], ["Ba", "4i", 0.4084, 0, 0.6625], ["Sr", "2a", 0, 0, 0], ["Au", "2d", 0, 0.5, 0.5], ["Au", "4i", 0.1649, 0, 0.4942], ["Au", "4i", 0.2037, 0, 0.8287]], "relaxed_in": "r²SCAN", "starting_structure": "a calculated one from the Alexandria database"}, "values": {"sites": {"Ba1": {"Vzz_1e21_V_per_m2": -3.86, "asymmetry": 0.36, "isotope": "137Ba", "quadrupole_coupling_size_MHz": 22.0, "highest_NQR_line_MHz": 11.3}, "Ba2": {"Vzz_1e21_V_per_m2": 3.41, "asymmetry": 0.63, "isotope": "137Ba", "quadrupole_coupling_size_MHz": 19.5, "highest_NQR_line_MHz": 10.4}, "Ba3": {"Vzz_1e21_V_per_m2": -0.32, "asymmetry": 0.51, "isotope": "137Ba", "quadrupole_coupling_size_MHz": 1.83, "highest_NQR_line_MHz": 0.956}, "Ba4": {"Vzz_1e21_V_per_m2": -1.04, "asymmetry": 0.96, "isotope": "137Ba", "quadrupole_coupling_size_MHz": 5.92, "highest_NQR_line_MHz": 3.39}, "Sr": {"Vzz_1e21_V_per_m2": -0.82, "asymmetry": 0.22, "isotope": "87Sr", "quadrupole_coupling_size_MHz": 6.01, "highest_NQR_line_MHz": 0.998}, "Au1": {"Vzz_1e21_V_per_m2": 6.87, "asymmetry": 0.5, "Vzz_axis": "at 49° to its shortest bond (to Ba)", "isotope": "197Au", "quadrupole_coupling_size_MHz": 90.9, "highest_NQR_line_MHz": 47.3}, "Au2": {"Vzz_1e21_V_per_m2": 1.41, "asymmetry": 0.19, "Vzz_axis": "at 47° to its shortest bond (to Ba)", "isotope": "197Au", "quadrupole_coupling_size_MHz": 18.6, "highest_NQR_line_MHz": 9.36}, "Au3": {"Vzz_1e21_V_per_m2": 0.87, "asymmetry": 0.35, "Vzz_axis": "at 49° to its shortest bond (to Ba)", "isotope": "197Au", "quadrupole_coupling_size_MHz": 11.6, "highest_NQR_line_MHz": 5.9}}}, "ground_state": {"method": "r²SCAN", "program": "dft", "energy_above_hull_meV_per_atom": 34, "magnetic_order": "ferromagnetic", "kind_of_order_is_decided_in_this_method": false}, "notes_on_the_results": {"notes": ["At Au2, a coarser mesh of k-points changes the gradient by 10%.", "At Au3, a coarser mesh of k-points changes the gradient by 23%.", "The gradient at Au1, Au2 and Au3 is less sure than the known error says. Those of linear gold(I) were 11 to 38% too small, and those of square-planar gold(III) up to 1.9 mm/s off, most of all where the measured one is near zero.", "At Ba1, Ba2, Ba3, Ba4 and Sr, a coarser mesh of k-points may change the gradient by up to a quarter, or by 0.04 × 10²¹ V/m² where it is small.", "Where the asymmetry is near 1, Vzz's sign and axis say little.", "The remaining notes are on the crystal's structure and ground state.", "The magnetic order is undecided, since no order with opposed spins was tried. DFT often gives a metal weak moments that the real one lacks, so this one's may not be real."]}, "run_times": {"this_property": ["r²SCAN single point with electric field gradients (14 atoms, 360 k-points, spin-polarised): 11 min on 16 vCPUs (Intel Xeon).", "r²SCAN single point with electric field gradients on a coarser k-mesh as a check (14 atoms, 150 k-points, spin-polarised): 5.4 min on 16 vCPUs (Intel Xeon).", "Together these used 4.4 vCPU-hours."]}}